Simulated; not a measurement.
{"series": "Al(N(CH3)2)2(MeCp)* → Al(N(CH3)2)(MeCp)* + N(CH3)2* (MeCp is methylcyclopentadienyl, C6H7), on the clean faces of conductors", "what_changes": "the face", "about": "These values are gathered from the members' own records, and the series may have further members that aren't given here. A pair of members is compared in the methods that have both. The methods disagree on it if two put it in opposite orders, each by more than any stated margin, and it's otherwise too close to tell if one is within that margin. Signs are counted likewise. A percentage is null where the mean size is within the margin. Agreement between methods doesn't show that they're right.", "quantities": [{"quantity": "the reaction's energy, in eV", "methods_and_checks": ["Plane-wave PAW DFT. rev-vdW-DF2 made the structures and vibrations, from starts that learned potentials proposed, and r²SCAN+rVV10, optB88-vdW and RPBE are single points on those structures. optB88-vdW is close kin to rev-vdW-DF2, so their agreement shows little, and RPBE has no dispersion, so it binds large fragments too weakly. A star marks what is adsorbed. Each fragment is alone in its cell on a clean face, where a film that grows is crowded and rough. Energies are electronic, with no zero-point energy unless they say so. Against 9 binding energies of H, O and small molecules on Ru, Rh and Ir, derived from measurements, the mean absolute error was 0.33 eV (29% of the mean size) in rev-vdW-DF2, 0.49 (43%) in r²SCAN+rVV10, 0.33 (29%) in optB88-vdW and 0.29 (25%) in RPBE. In rev-vdW-DF2, all of them were too strong. RPBE's error is mostly that of NH₃ and two alkanes, which it binds too weakly or not at all. In rev-vdW-DF2, 7 differences between them of over 0.2 eV (0.61 on average) were 25% off, and 100% had the right sign. So rev-vdW-DF2 missed our pass mark (0.2 eV and 25%, with differences under 50% off and 85% right in sign). Trends between faces are barely tested. No measured case had a halogen, a precursor or a large ligand, or was on Mo or a compound. In all 26 whole reactions that were checked against tabulated enthalpies (of metal halides, carbonyls and RuO₄), all four methods put the way from the gaseous precursor to the film too far uphill, by a mean 1.6 to 1.9 eV a molecule (47% to 57% of the mean size). Their spread doesn't show this error, and how it's shared among the steps is unknown."], "members": [{"member": "Al₃Sc(111)", "rev-vdW-DF2": -0.17, "r²SCAN+rVV10": -0.23, "optB88-vdW": -0.1, "RPBE": -0.36}, {"member": "D0₂₃-ZrAl₃(110)", "rev-vdW-DF2": -0.66, "r²SCAN+rVV10": -0.71, "optB88-vdW": -0.59, "RPBE": -0.97}], "agreement": {"margin": 0.05, "all methods but RPBE": {"on_each_member's_sign": {"agree": 2, "disagree": 0}, "on_each_pair's_order": {"agree": 1, "disagree": 0}}, "all methods": {"on_each_member's_sign": {"agree": 2, "disagree": 0}, "on_each_pair's_order": {"agree": 1, "disagree": 0}}, "r²SCAN+rVV10 against rev-vdW-DF2": {"on_each_member's_sign": {"agree": 2, "disagree": 0}, "on_each_pair's_order": {"agree": 1, "disagree": 0}, "mean_difference": -0.055, "mean_absolute_difference_as_percent_of_the_mean_size": 13.3, "mean_absolute_difference_in_changes_between_members_as_percent_of_their_mean_size": 2.0}, "optB88-vdW against rev-vdW-DF2": {"on_each_member's_sign": {"agree": 2, "disagree": 0}, "on_each_pair's_order": {"agree": 1, "disagree": 0}, "mean_difference": 0.07, "mean_absolute_difference_as_percent_of_the_mean_size": 16.9, "mean_absolute_difference_in_changes_between_members_as_percent_of_their_mean_size": 0.0}, "RPBE against rev-vdW-DF2": {"on_each_member's_sign": {"agree": 2, "disagree": 0}, "on_each_pair's_order": {"agree": 1, "disagree": 0}, "mean_difference": -0.25, "mean_absolute_difference_as_percent_of_the_mean_size": 60.2, "mean_absolute_difference_in_changes_between_members_as_percent_of_their_mean_size": 24.5}}}, {"quantity": "the barrier, as the rise from the reactants to the highest of them, the top and the products, in eV", "methods_and_checks": ["Plane-wave PAW DFT. rev-vdW-DF2 made the structures and vibrations, from starts that learned potentials proposed, and r²SCAN+rVV10, optB88-vdW and RPBE are single points on those structures. optB88-vdW is close kin to rev-vdW-DF2, so their agreement shows little, and RPBE has no dispersion, so it binds large fragments too weakly. A star marks what is adsorbed. Each fragment is alone in its cell on a clean face, where a film that grows is crowded and rough. Energies are electronic, with no zero-point energy unless they say so. Against 15 barriers of small molecules on Ru, Rh, Ir and NiAl, derived from measurements (three are those of functionals that match molecular beams, one of them RPBE), the mean absolute error was 0.41 eV (46% of the mean size) in rev-vdW-DF2, 0.50 (55%) in r²SCAN+rVV10, 0.35 (39%) in optB88-vdW and 0.16 (18%) in RPBE. On average rev-vdW-DF2 put the 7 from the gas 0.56 eV (77%) too low, the 5 splittings on the surface 0.29 eV (31%) too low and the 3 recombinations 0.28 eV (22%) too high. In rev-vdW-DF2, 29 differences between them of over 0.2 eV (0.87 on average) were 58% off, and 86% had the right sign. So rev-vdW-DF2 missed our pass mark (0.2 eV and 25%, with differences under 50% off and 85% right in sign). RPBE met it. Trends between faces are barely tested. No measured case had a halogen, a precursor or a large ligand, or was on Mo or a silicide. In all 26 whole reactions that were checked against tabulated enthalpies (of metal halides, carbonyls and RuO₄), all four methods put the way from the gaseous precursor to the film too far uphill, by a mean 1.6 to 1.9 eV a molecule (47% to 57% of the mean size). Their spread doesn't show this error, and how it's shared among the steps is unknown."], "members": [{"member": "Al₃Sc(111)", "rev-vdW-DF2": 0.58, "r²SCAN+rVV10": 0.63, "optB88-vdW": 0.63, "RPBE": 0.59}, {"member": "D0₂₃-ZrAl₃(110)", "rev-vdW-DF2": 0.51, "r²SCAN+rVV10": 0.55, "optB88-vdW": 0.53, "RPBE": 0.37}], "agreement": {"margin": 0.05, "all methods but RPBE": {"on_each_member's_sign": {"agree": 2, "disagree": 0}, "on_each_pair's_order": {"agree": 1, "disagree": 0}}, "all methods": {"on_each_member's_sign": {"agree": 2, "disagree": 0}, "on_each_pair's_order": {"agree": 1, "disagree": 0}}, "r²SCAN+rVV10 against rev-vdW-DF2": {"on_each_member's_sign": {"agree": 2, "disagree": 0}, "on_each_pair's_order": {"agree": 1, "disagree": 0}, "mean_difference": 0.045, "mean_absolute_difference_as_percent_of_the_mean_size": 8.3, "mean_absolute_difference_in_changes_between_members_as_percent_of_their_mean_size": 14.3}, "optB88-vdW against rev-vdW-DF2": {"on_each_member's_sign": {"agree": 2, "disagree": 0}, "on_each_pair's_order": {"agree": 1, "disagree": 0}, "mean_difference": 0.035, "mean_absolute_difference_as_percent_of_the_mean_size": 6.4, "mean_absolute_difference_in_changes_between_members_as_percent_of_their_mean_size": 42.9}, "RPBE against rev-vdW-DF2": {"on_each_member's_sign": {"agree": 2, "disagree": 0}, "on_each_pair's_order": {"agree": 1, "disagree": 0}, "mean_difference": -0.065, "mean_absolute_difference_as_percent_of_the_mean_size": 13.8, "mean_absolute_difference_in_changes_between_members_as_percent_of_their_mean_size": 214.3}}}]}